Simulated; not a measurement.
{"formula": "K3Sm2SbTe6", "space_group": "C2/m", "property": "effective masses", "method": {"name": "r²SCAN+rVV10 without spin–orbit coupling or phonons, as the bare bands' conductivity masses, averaged over each edge's carriers at 300 K", "program": "Our DFT code and BoltzTraP2 26.3.1", "known_error": "We have no test with 4f electrons in the core, and in our tests against HSE06 with spin–orbit coupling, r²SCAN's mean masses were 8% off for the electrons of 12 semiconductors and 13% off for the holes of nine, which were mostly too light."}, "notes": ["A carrier's mass is the harmonic mean over directions.", "The distance to the next band is the least at one k-point, among the states within 0.1 eV of the edge.", "Spin–orbit coupling on its heavy atoms can change the masses markedly.", "Real 4f levels, which are left out, can lie within the gap, and then take the place of a band edge.", "Coordinates of k are in the reciprocal axes of the conventional cell.", "The remaining notes are on the crystal's structure and ground state.", "Sm is calculated as trivalent, with its 4f electrons held in the core, so their moment and levels are left out. Its PAW file is pslibrary's, regenerated with an added f projector that was set by agreement with VASP.", "Sm's empty 4f level may really lie below the conduction band, and narrow the gap.", "The gap in r²SCAN+rVV10 is usually too narrow, unless a real 4f level lies inside it.", "With spin–orbit coupling a gap in r²SCAN+rVV10 is usually too narrow, so it needn't be nearer the real one than the gap without.", "The ground state's values with spin–orbit coupling are our DFT code's without it, plus the changes that VASP finds in r²SCAN, since our DFT code can't add it with our PAW files that hold 4f electrons in the core."], "caution": "The crystal's structure or ground state is in some doubt; see the notes after the results.", "structure": {"cell": {"a": 7.831, "b": 13.562, "c": 8.501, "beta": 107.89}, "sites": [["K", "2a", 0, 0, 0], ["K", "4g", 0, 0.3323, 0], ["Sm", "4h", 0, 0.1665, 0.5], ["Sb", "2d", 0, 0.5, 0.5], ["Te", "4i", 0.2435, 0, 0.7128], ["Te", "8j", 0.2347, 0.3361, 0.7126]], "relaxed_in": "r²SCAN+rVV10", "starting_structure": "a calculated one from the Alexandria database"}, "values": {"electron_mass_mₑ": 1.4, "electron_masses_by_direction_mₑ": {"at 4° from the normal to the ab plane": 0.89, "at 4° from a": 1.5, "along b": 2.6}, "electron_density_of_states_mass_mₑ": 3.1, "effective_density_of_conduction_states_at_300_K_per_cm3": 1.3e+20, "conduction_bottom_at": "zone-boundary point k = (0, 1, 0)", "distance_to_the_next_conduction_band_eV": 0.07, "hole_mass_mₑ": 1.4, "hole_masses_by_direction_mₑ": {"at 3° from a": 0.93, "along b": 1.0, "at 3° from the normal to the ab plane": 10}, "hole_density_of_states_mass_mₑ": 5.0, "effective_density_of_valence_states_at_300_K_per_cm3": 2.8e+20, "valence_top_at": "near k = (0.22, 0, 0)", "distance_to_the_next_valence_band_eV": 0.08}, "ground_state": {"method": "r²SCAN+rVV10", "program": "our DFT code", "energy_above_hull_meV_per_atom": 5, "magnetic_order_without_4f_moments": "none"}, "notes_on_the_results": {"notes": ["The remaining notes are on the crystal's structure and ground state.", "The ground state's band edges weren't searched for again with spin–orbit coupling, so its gap with that may be too wide."]}, "run_times": {"this_property": ["Our DFT code, r²SCAN+rVV10 single point with band energies, 6 runs (12 atoms, 3×3×3 k-mesh): from 9 s (bands at 23 k-points) to 41 s (bands at 320 k-points) on 16 vCPUs, summing to 2.3 min.", "Our DFT code, r²SCAN+rVV10 single point with band energies (12 atoms, 3×3×3 k-mesh, bands at 1 k-point): 18 s on 4 vCPUs (Intel Xeon).", "BoltzTraP2, band interpolation and Boltzmann transport (12 atoms, 8 bands, 584 irreducible k-points): 38 s on 4 vCPUs (AMD EPYC).", "Together these used 41 vCPU-minutes."]}}